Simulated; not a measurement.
{"formula": "Sm2Mn3Sb4S12", "space_group": "P-1", "property": "relaxed structure and ground state", "method": {"name": "r²SCAN", "program": "VASP 6.6.1", "in_general": "The crystal is relaxed with density functional theory in VASP, a plane-wave PAW code, using r²SCAN, a meta-GGA functional, with spin. DFT starts from a learned potential's guess (PET-MAD or PET-OMat) where that lies near the starting structure, and from the starting structure too where the guess goes far. A few collinear magnetic orders are tried wherever a moment survives, and the relaxation keeps the starting symmetry unless such an order lowers it. All this is at 0 K, for perfectly ordered crystals, without zero-point energy, spin–orbit coupling, a Hubbard U or long-range dispersion forces. VASP gives the energies, forces and stresses, and our own optimiser moves the atoms and the cell, with the stress corrected for the finite cutoff.", "caveats": ["Sm's empty 4f level may really lie below the conduction band, and narrow the gap.", "Holding 4f in the core leaves false steps in formation energy. Beyond La's own error against measurement, our sesquioxides in plain r²SCAN are bound too weakly by 0.4 eV for each Pr, 0.2 for Nd and 0.1 for Sm, Gd or Lu, and too strongly by 0.1 for Tb to Er and 0.25 for Tm.", "The steps are smaller in halides and alloys. The energy above competing phases mostly cancels these steps. A frozen 4f shell overstates the lanthanides' contraction. In our r²SCAN tests against measured cells, insulators' volumes were typically 2% too large with Pr or Nd and 1 to 2% too small with Dy to Tm, against 0.5% too large with Y, La or Lu.", "Our PAW files hold the 4f electrons of Sm in the core, as those of a trivalent ion, so its 4f moments and levels are left out unless a method treats that shell by name."]}, "notes": ["Sm is calculated as trivalent, with its 4f electrons held in the core, so their moment and levels are left out."], "values": {"volume_Å3_per_atom": 22.12, "density_g_per_cm3": 4.78, "band_gap_eV": 1.18, "least_direct_gap_eV": 1.42, "magnetic_order_without_4f_moments": "antiferromagnetic", "net_spin_moment_without_4f_moments_μB_per_formula_unit": 0.0, "largest_atomic_spin_moment_without_4f_moments_μB": 4.25}, "structure": {"cell": {"a": 3.877, "b": 10.209, "c": 12.135, "alpha": 93.6, "beta": 98.57, "gamma": 100.8}, "sites": [["Sm", "2i", 0.1123, 0.3455, 0.8622], ["Mn", "1a", 0, 0, 0], ["Mn", "2i", 0.2177, 0.9929, 0.3819], ["Sb", "2i", 0.2782, 0.735, 0.8197], ["Sb", "2i", 0.4884, 0.3346, 0.5519], ["S", "2i", 0.0819, 0.4708, 0.6525], ["S", "2i", 0.1379, 0.0856, 0.1963], ["S", "2i", 0.1882, 0.8621, 0.5442], ["S", "2i", 0.2681, 0.443, 0.1019], ["S", "2i", 0.4174, 0.8186, 0.0239], ["S", "2i", 0.4752, 0.1963, 0.712]], "relaxed_in": "r²SCAN", "starting_structure": "a measured one from the Crystallography Open Database", "before_relaxation": {"space_group": "C2/m", "cell": {"a": 19.878, "b": 3.903, "c": 14.875, "beta": 126.63}, "sites": [["Sm", "4i", 0.24, 0, 0.1333], ["Mn", "2a", 0, 0, 0], ["Mn", "4i", 0.1987, 0, 0.3779], ["Sb", "4i", 0.1056, 0, 0.551], ["Sb", "4i", 0.4627, 0, 0.1893], ["S", "4i", 0.0561, 0, 0.1966], ["S", "4i", 0.1702, 0, 0.8946], ["S", "4i", 0.2549, 0, 0.7081], ["S", "4i", 0.348, 0, 0.5503], ["S", "4i", 0.3959, 0, 0.9754], ["S", "4i", 0.4107, 0, 0.346]]}}, "measured": ["Measured at an unlisted temperature, in space group C2/m: a = 19.878 Å, b = 3.903 Å, c = 14.875 Å and β = 126.63° (Zhao et al., Inorganic Chemistry, 2010; COD 4316011). The relaxed volume is 0.3% larger. The relaxed crystal is less symmetric than the measured one: its cell's shape differs by strains of up to 1.1%, and its atoms are displaced by up to 0.18 Å."], "notes_on_the_results": {"notes": ["Relaxed Sm₂Mn₃Sb₄S₁₂: space group P-1, 21 atoms in the primitive cell, 22.12 Å³ per atom, 4.78 g/cm³", "The crystal began in space group C2/m with 21 atoms in the primitive cell, and lost some of that symmetry.", "Neighbours: Sm has 8 S at 2.87 to 2.97 Å. Mn1 and Mn2 have 6 S at 2.43 to 3.02 Å [MnS₆ octahedron, uneven bonds, angles 83 to 100°]. Sb1 has 6 S at 2.52 to 3.17 Å [1 more S at 3.65 Å]. Sb2 has 5 S at 2.47 to 3.02 Å. S1 has 3 Sb (1 at 2.54, 1 at 2.66 and 1 at 3.17 Å) and 1 Sm at 2.92 Å. S2 has 2 Mn at 2.43 and 2.50 Å and 2 Sb at 2.66 and 2.67 Å. S3 has 3 Mn (1 at 2.45, 1 at 2.50 and 1 at 2.57 Å) and 2 Sb at 2.84 and 3.02 Å. S4 has 2 Sb at 2.84 and 2.87 Å and 3 Sm (1 at 2.87, 1 at 2.88 and 1 at 2.95 Å). S5 and S6 have 1 Sb at 2.47 to 2.52 Å, 2 Mn at 2.68 to 3.02 Å and 2 Sm at 2.94 to 2.97 Å. The shortest Mn–Mn distance is 3.32 Å, Sb–Sb 3.67 Å, Mn–Sb 3.78 Å, Sm–Sm 3.88 Å, Sm–Mn 3.98 Å and Sm–Sb 3.99 Å.", "Formation energy: −1.030 eV per atom, from rhombohedral Sm (space group R-3m), antiferromagnetic δ-Mn (space group Im-3m, lower in r²SCAN than its usual form), rhombohedral Sb (space group R-3m) and orthorhombic S₈ (space group Fddd).", "Holding 4f in the core leaves false steps in formation energy. Beyond La's own error against measurement, our sesquioxides in plain r²SCAN are bound too weakly by 0.4 eV for each Pr, 0.2 for Nd and 0.1 for Sm, Gd or Lu, and too strongly by 0.1 for Tb to Er and 0.25 for Tm. The steps are smaller in halides and alloys. The energy above competing phases mostly cancels these steps. A frozen 4f shell overstates the lanthanides' contraction. In our r²SCAN tests against measured cells, insulators' volumes were typically 2% too large with Pr or Nd and 1 to 2% too small with Dy to Tm, against 0.5% too large with Y, La or Lu. Sm's empty 4f level may really lie below the conduction band, and narrow the gap.", "Magnetism: antiferromagnetic, with no net moment. Spins are opposed in all of the Mn2–Mn2 pairs at 3.32 Å and in none at 3.55 Å. The spins form alternating (102) layers, 3.0 Å apart. The moments within atomic spheres, whose radii are about 0.4 of each atom's shortest bond and so grow with it, are Mn1 ±4.25, Mn2 ±4.24 μB. Sm's 4f moment is left out, since its 4f electrons are held in the core.", "This is the lowest state found from 11 collinear starts. On the structure relaxed from parallel spins, rougher runs with fewer k-points give the states these energies in meV per Mn, by the share of pairs that are opposed: this order (half of Mn2–Mn2 at 3.52 Å, all of Mn1–Mn2 at 4.55 Å and half of Mn1–Mn1 at 10.22 Å), −29; all of Mn2–Mn2 at 3.52 Å, all of Mn1–Mn2 at 4.55 Å and all of Mn1–Mn1 at 10.22 Å, −24; all of Mn2–Mn2 at 3.52 Å, all of Mn1–Mn2 at 4.55 Å and none of Mn1–Mn1 at 10.22 Å, −23; parallel, 0. With each relaxed and with the full k-points, this state lies 36 meV per Mn below parallel spins. The list leaves out further states, from −18.5 up.", "Band gap (r²SCAN): 1.18 eV, indirect. The least direct gap is 1.42 eV. That is in the zone of the magnetic cell, which is twice as large as the crystal's primitive cell and folds its bands."]}, "run_times": {"this_calculation": ["The learned potential PET-OMat, first guess at the structure, which DFT may not use (21 atoms): 16 s on 4 vCPUs (AMD EPYC).", "VASP, r²SCAN single point (21 atoms, 12 k-points, spin-polarised, light settings): 13 min on 4 vCPUs (AMD EPYC).", "VASP, r²SCAN single point, 15 runs (spin-polarised): from 6.7 min (21 atoms, 24 k-points, light settings) to 50 min (42 atoms, 12 k-points, light settings) on 16 vCPUs, summing to 5.0 h.", "VASP, r²SCAN single point (42 atoms, 24 k-points, spin-polarised): 43 min on 32 vCPUs (AMD EPYC).", "The learned potential PET-OMat, finite-difference Hessian to precondition DFT's relaxation, 2 runs: 9 s (21 atoms) and 17 s (42 atoms) on 4 vCPUs.", "VASP, r²SCAN relaxation (21 atoms, 24 k-points, spin-polarised, 4 steps): 29 min on 16 vCPUs (AMD EPYC).", "VASP, r²SCAN relaxation (42 atoms, 6 k-points, spin-polarised, 5 steps): 40 min on 32 vCPUs (AMD EPYC).", "VASP, r²SCAN single point with band energies (42 atoms, 24 k-points, bands at 128 k-points, spin-polarised): 6.6 h on 32 vCPUs (AMD EPYC).", "Together these used 345 vCPU-hours."]}}